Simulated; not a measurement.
{"property": "hyperfine couplings of a paramagnetic defect, as ESR and ENDOR would see them", "host": "α-Al₂O₃", "formula": "Al2O3", "defect": "La on a site of Al next to Mg on a site of Al", "symbol": "La_Al–Mg_Al", "charge": 0, "spin_S": "1/2", "method": "Every coupling is calculated by DFT, and not measured, in the plane-wave PAW program VASP 6.6.1 (a patched build), with the tensors as in Szász, Hornos, Marsman and Gali (Phys. Rev. B 88, 075202). Each is under its method's name: the screened hybrid HSE06; DD-PBE0, an unscreened hybrid with a share of 1/ε∞ = 0.322 of exact exchange (with ε∞ from r²SCAN in our DFT code); the meta-GGA r²SCAN; or the GGA PBEsol. With less exact exchange a trapped carrier tends to spread further. The cell has 190 sites, on r²SCAN's lattice from our DFT code, with the Γ point alone, a cutoff of 405 eV and the PAW files Al_GW, La_GW, Mg_pv and O. The starting structure and the spin came from an earlier search over sites, shapes and spins, in r²SCAN and HSE06 in our DFT code. HSE06 relaxed it at that spin, aiming at forces under 0.05 eV/Å. Each method was then made self-consistent at that one structure and spin, from HSE06's orbitals. The contact term includes VASP's perturbative term for the core's polarisation at O, which VASP finds with a GGA's potential in every method. It leaves out the frozen core's polarisation at Al, La and Mg. No quadrupole coupling is given for La, as the field gradient there depends too much on the PAW file or on spin–orbit coupling. The calculation is scalar-relativistic, with no spin–orbit coupling, and so has no g shift and no orbital term. It has no vibrations either. Nuclear spins, moments and abundances are from EasySpin's table, after Stone (IAEA INDC(NDS)-0658 and 0650).", "lab_check": "For nuclei other than transition-metal guests' own, the method passed its check against 73 measured couplings of 45 centres: HSE06's median error in a coupling's size was 7%, with 65 within 30%. DD-PBE0's was 7%, r²SCAN's 10% and PBEsol's 19%. HSE06's median error in 16 measured quadrupole couplings' sizes was 8%, and 58 of 71 centres had the point group of their source's model. Signs weren't checked, and many of the measured values were read from abstracts or from others' tables. Another 8 measured centres have no finished calculation.", "known_error": "In tests in HSE06 on a few centres, the largest coupling of the atom with the most spin changed by up to 7% in a cell twice as large (5 centres, in SiC, AlN, Si₃N₄ and HfO₂), by up to 3% with a higher cutoff and finer grids (9 centres), and by under 1% when relaxed further (10). In the first two of those tests, weaker couplings changed by up to 11% and 6%. All of those were at the Γ point. For five more centres in smaller cells of InGaZnO₄, In₂O₃ and ZnO, three of them at a mean-value point, the higher cutoff and finer grids changed none by over 4%. In narrower gaps the spin reaches further, and the errors are larger: for Se⁺ in Si, in PBEsol, 512 sites on a mesh changed the nearest Si's coupling by about 20%, and a weaker one by over a factor of two. Each PAW file was tested on a few small radicals or free ions, against all-electron X2C in PySCF in the same functional, with the coupling's operator by our own code. Each isotope below has VASP's error in a for the worst test with s-like spin, and for the worst with pure p or d spin, whose a comes from polarisation alone, where there was such a test. Those errors are percentages of the all-electron HSE06 value, and a positive one lies on the side away from zero. With p or d spin, much of r²SCAN's and PBEsol's difference from HSE06 in a is this error in the core's treatment, so b and the atoms' spins compare the functionals more fairly. The field gradients weren't tested in that way. Quadrupole couplings of B, Zn, Ga, Ge and In may be somewhat off. Searching 61 defects again, with three times the random moves, found a lower state at 7 of their 183 stable charges (4%).", "definitions": "Couplings are for H = S·A·I, with the state's whole spin S, and include the sign of the isotope's magnetic moment. The isotropic part a is the contact term. The axial part b is half of the dipolar principal value of largest size, so an axial tensor has a + 2b along its axis and a − b across it. At g = 2, 28.0 MHz splits a line by 1 mT. Vzz is the electric field gradient's principal value of largest size, and η is |Vxx − Vyy|/|Vzz|. In the methods other than HSE06, b and Vzz are from the principal values whose axes lie nearest to HSE06's. An atom's spin is the net spin, in electrons, of all the space that is nearer to it than to any other atom, so a vacancy's is shared among its neighbours. The parts by angular momentum are those within its PAW sphere, which misses much of a diffuse orbital and can take in some of a neighbour's. Places are in Å from the defect's middle. They and the axes are in the Cartesian frame of the primitive cell below. A small v is a vacancy.", "notes": ["The quadrupole coupling of Al may be somewhat too small, through its PAW file."], "structure_in_HSE06": {"in_words": "One Mg lies on a 6-fold site of Al, with 6 O at 1.89 to 2.27 Å. One La lies 0.57 Å from a 6-fold site of Al, with 10 O at 2.14 to 3.01 Å. Those two atoms are 3.24 Å apart.", "atoms_as_element_x_y_z_spin": ["Mg -1.15 0.70 -0.90 0.00", "La 1.15 -0.70 0.90 0.03", "O -2.14 2.15 -1.59 0.00", "O 0.69 0.75 -1.49 0.00", "O -1.92 -0.96 -1.64 0.00", "O -1.01 -0.58 0.63 0.41", "O 2.40 1.02 0.61 0.01", "O 2.20 -2.55 0.61 0.00", "O -0.34 1.91 0.69 0.00", "O -2.70 0.68 0.76 0.48", "O 0.44 0.58 2.87 0.00", "O 0.52 -2.07 2.85 0.00", "O 2.77 -0.68 2.83 0.01"]}, "spin_on_all_atoms_by_element": {"HSE06": {"Al": -0.01, "La": 0.03, "Mg": 0.0, "O": 0.98}, "DD-PBE0": {"Al": -0.01, "La": 0.03, "Mg": -0.01, "O": 0.98}, "r²SCAN": {"Al": -0.01, "La": 0.04, "Mg": 0.0, "O": 0.97}, "PBEsol": {"Al": 0.0, "La": 0.04, "Mg": 0.0, "O": 0.96}}, "isotopes": {"¹³⁹La": {"I": "7/2", "γ/2π_MHz/T": 6.061, "Q_barn": 0.2, "natural_abundance_percent": 99.91, "tests_on_radicals": {"with pure d spin": "none", "with s-like spin": {"all_electron_a_in_HSE06_MHz": 2920, "VASP's_error_percent": {"HSE06": -8, "r²SCAN": -11, "PBEsol": -17}}, "VASP's_error_in_b_in_HSE06_percent": -2}}, "²⁵Mg": {"I": "5/2", "γ/2π_MHz/T": -2.608, "Q_barn": 0.199, "natural_abundance_percent": 10.0, "tests_on_radicals": {"with s-like spin": {"all_electron_a_in_HSE06_MHz": -177, "VASP's_error_percent": {"HSE06": 0, "r²SCAN": -6, "PBEsol": 0}}, "VASP's_error_in_b_in_HSE06_percent": 1}}, "¹⁷O": {"I": "5/2", "γ/2π_MHz/T": -5.774, "Q_barn": -0.0256, "natural_abundance_percent": 0.038, "tests_on_radicals": {"with s-like spin": {"all_electron_a_in_HSE06_MHz": -275, "VASP's_error_percent": {"HSE06": 3, "r²SCAN": 15, "PBEsol": 6}}, "with pure p spin": {"all_electron_a_in_HSE06_MHz": -58.8, "VASP's_error_percent": {"HSE06": 5, "r²SCAN": 69, "PBEsol": 19}}, "VASP's_error_in_b_in_HSE06_percent": 2}}, "²⁷Al": {"I": "5/2", "γ/2π_MHz/T": 11.103, "Q_barn": 0.1466, "natural_abundance_percent": 100.0, "tests_on_radicals": {"with s-like spin": {"all_electron_a_in_HSE06_MHz": 640, "VASP's_error_percent": {"HSE06": -1, "r²SCAN": -5, "PBEsol": 0}}, "with pure p spin": {"all_electron_a_in_HSE06_MHz": -118, "VASP's_error_percent": {"HSE06": 4, "r²SCAN": 11, "PBEsol": -4}}, "VASP's_error_in_b_in_HSE06_percent": 0}}}, "about_the_shells": "No symmetry was imposed on the runs. The approximate point group has those of the crystal's operations that keep the nearby atoms within 0.07 Å (0.2 Å in a flexible network, if its bonds match), and the main spins and their couplings within 15%, in HSE06 or on a mesh if one was run. Spins and tensors are averaged over it, since the supercell and its k-point often have less symmetry than the defect. Where they split like nuclei by more than that, the group found is too low. A shell is the nuclei of one element that lie about as far from the defect's middle and whose principal values match within about 5% of the largest, by symmetry or by chance. Its values are their mean, and its place, neighbours and axis are those of one of them. Only the defect's own atoms, those with the most spin and the most strongly coupled are given, and none that lies nearly as close to the defect's image in the next cell. The values are for one frozen structure, whose spin can be gathered on fewer atoms than ESR finds. A real centre that hops or tunnels between like distortions shows their average, and one on another of the host's sites may differ.", "approximate_point_group": "C1", "shells": [{"nucleus": "¹³⁹La", "count": 1, "role": "the defect's own", "place_Å": "1.15 -0.70 0.90", "from_the_nearest_atom_with_the_most_spin_Å": 4.1, "neighbours": "10 O at 2.14 to 3.01 Å", "spin_on_each_atom": {"HSE06": 0.033, "DD-PBE0": 0.031, "r²SCAN": 0.039, "PBEsol": 0.044}, "spin_in_its_sphere_in_HSE06": {"s": 0.003, "p": 0.022, "d": 0.01, "f": 0.003}, "isotropic_a_MHz": {"HSE06": 62.6, "DD-PBE0": 75.1, "r²SCAN": 64.1, "PBEsol": 3.1}, "axial_b_MHz": {"HSE06": 54.9, "DD-PBE0": 50.2, "r²SCAN": 66.5, "PBEsol": 73.3}, "principal_values_in_HSE06_MHz": [173, 8.0, 7.38], "axis_of_b_in_HSE06": "0.99 0.15 0.06"}, {"nucleus": "²⁵Mg", "count": 1, "role": "the defect's own", "place_Å": "-1.15 0.70 -0.90", "from_the_nearest_atom_with_the_most_spin_Å": 2.27, "neighbours": "6 O at 1.89 to 2.27 Å", "spin_on_each_atom": {"HSE06": -0.004, "DD-PBE0": -0.005, "r²SCAN": -0.003, "PBEsol": -0.001}, "spin_in_its_sphere_in_HSE06": {"s": -0.001, "p": -0.001}, "isotropic_a_MHz": {"HSE06": 3.03, "DD-PBE0": 3.36, "r²SCAN": 2.21, "PBEsol": 1.79}, "axial_b_MHz": {"HSE06": 0.13, "DD-PBE0": 0.12, "r²SCAN": 0.13, "PBEsol": 0.15}, "principal_values_in_HSE06_MHz": [3.29, 2.97, 2.82], "axis_of_b_in_HSE06": "0.50 0.68 0.53", "quadrupole_coupling_eQVzz/h_MHz": {"HSE06": 8.8, "DD-PBE0": 8.77, "r²SCAN": 8.86, "PBEsol": 8.2}, "η_in_HSE06": 1.0}, {"nucleus": "¹⁷O", "count": 1, "role": "the one with the most spin in HSE06", "place_Å": "-2.70 0.68 0.76", "neighbours": "3 Al at 1.86 to 1.97 Å, 1 O at 2.12 Å and 1 Mg at 2.27 Å", "spin_on_each_atom": {"HSE06": 0.485, "DD-PBE0": 0.505, "r²SCAN": 0.433, "PBEsol": 0.388}, "spin_in_its_sphere_in_HSE06": {"s": 0.011, "p": 0.415}, "isotropic_a_MHz": {"HSE06": -63.2, "DD-PBE0": -70.3, "r²SCAN": -78.8, "PBEsol": -37.9}, "core's_part_of_a_in_HSE06_MHz": 67.4, "axial_b_MHz": {"HSE06": -80.1, "DD-PBE0": -83.6, "r²SCAN": -71.7, "PBEsol": -62.3}, "principal_values_in_HSE06_MHz": [-223, 17.1, 16.7], "axis_of_b_in_HSE06": "0.74 -0.55 -0.39", "quadrupole_coupling_eQVzz/h_MHz": {"HSE06": -7.44, "DD-PBE0": -7.93, "r²SCAN": -6.19, "PBEsol": -5.05}, "η_in_HSE06": 0.34}, {"nucleus": "¹⁷O", "count": 1, "place_Å": "-1.01 -0.58 0.63", "from_the_nearest_atom_with_the_most_spin_Å": 2.12, "neighbours": "2 Al at 1.87 to 1.92 Å, 1 Mg at 2.00 Å, 1 O at 2.12 Å and 1 La at 2.18 Å", "spin_on_each_atom": {"HSE06": 0.407, "DD-PBE0": 0.412, "r²SCAN": 0.383, "PBEsol": 0.349}, "spin_in_its_sphere_in_HSE06": {"s": 0.012, "p": 0.357}, "isotropic_a_MHz": {"HSE06": -76.4, "DD-PBE0": -83.4, "r²SCAN": -86.2, "PBEsol": -49.1}, "core's_part_of_a_in_HSE06_MHz": 58.0, "axial_b_MHz": {"HSE06": -69.3, "DD-PBE0": -70.4, "r²SCAN": -65.5, "PBEsol": -57.8}, "principal_values_in_HSE06_MHz": [-215, -7.3, -6.83], "axis_of_b_in_HSE06": "0.92 -0.39 0.09", "quadrupole_coupling_eQVzz/h_MHz": {"HSE06": -6.69, "DD-PBE0": -6.86, "r²SCAN": -6.02, "PBEsol": -5.06}, "η_in_HSE06": 0.68}, {"nucleus": "²⁷Al", "count": 1, "place_Å": "-1.20 0.72 2.04", "from_the_nearest_atom_with_the_most_spin_Å": 1.97, "neighbours": "6 O at 1.79 to 2.00 Å", "spin_on_each_atom": {"HSE06": -0.008, "DD-PBE0": -0.008, "r²SCAN": -0.007, "PBEsol": -0.005}, "spin_in_its_sphere_in_HSE06": {"s": -0.002, "p": -0.003, "d": -0.002}, "isotropic_a_MHz": {"HSE06": -14.4, "DD-PBE0": -15.5, "r²SCAN": -12.6, "PBEsol": -11.9}, "axial_b_MHz": {"HSE06": 0.6, "DD-PBE0": 0.55, "r²SCAN": 0.6, "PBEsol": 0.64}, "principal_values_in_HSE06_MHz": [-15.4, -14.6, -13.2], "axis_of_b_in_HSE06": "0.40 0.46 0.79", "quadrupole_coupling_eQVzz/h_MHz": {"HSE06": 4.39, "DD-PBE0": 4.42, "r²SCAN": 4.26, "PBEsol": 4.37}, "η_in_HSE06": 0.79}, {"nucleus": "²⁷Al", "count": 1, "place_Å": "-3.55 -0.78 1.52", "from_the_nearest_atom_with_the_most_spin_Å": 1.86, "neighbours": "6 O at 1.85 to 1.97 Å", "spin_on_each_atom": {"HSE06": -0.005, "DD-PBE0": -0.005, "r²SCAN": -0.004, "PBEsol": -0.003}, "spin_in_its_sphere_in_HSE06": {"s": -0.001, "p": -0.003, "d": -0.001}, "isotropic_a_MHz": {"HSE06": -11.7, "DD-PBE0": -12.4, "r²SCAN": -10.8, "PBEsol": -9.22}, "axial_b_MHz": {"HSE06": 0.72, "DD-PBE0": 0.72, "r²SCAN": 0.62, "PBEsol": 0.6}, "principal_values_in_HSE06_MHz": [-12.8, -12.0, -10.2], "axis_of_b_in_HSE06": "0.71 0.59 -0.39", "quadrupole_coupling_eQVzz/h_MHz": {"HSE06": 2.22, "DD-PBE0": 2.2, "r²SCAN": 2.26, "PBEsol": 2.37}, "η_in_HSE06": 0.87}, {"nucleus": "¹⁷O", "count": 1, "place_Å": "-5.14 1.91 0.62", "from_the_nearest_atom_with_the_most_spin_Å": 2.74, "neighbours": "4 Al at 1.86 to 1.99 Å", "spin_on_each_atom": {"HSE06": 0.021, "DD-PBE0": 0.019, "r²SCAN": 0.025, "PBEsol": 0.027}, "spin_in_its_sphere_in_HSE06": {"s": 0.001, "p": 0.019}, "isotropic_a_MHz": {"HSE06": -4.02, "DD-PBE0": -4.33, "r²SCAN": -5.08, "PBEsol": -2.75}, "core's_part_of_a_in_HSE06_MHz": 3.06, "axial_b_MHz": {"HSE06": -3.92, "DD-PBE0": -3.67, "r²SCAN": -4.52, "PBEsol": -4.63}, "principal_values_in_HSE06_MHz": [-11.9, -0.12, -0.08], "axis_of_b_in_HSE06": "0.92 -0.33 0.20", "quadrupole_coupling_eQVzz/h_MHz": {"HSE06": 2.33, "DD-PBE0": 2.36, "r²SCAN": 2.18, "PBEsol": 2.11}, "η_in_HSE06": 0.54}, {"nucleus": "¹⁷O", "count": 1, "place_Å": "-4.26 0.53 2.82", "from_the_nearest_atom_with_the_most_spin_Å": 2.58, "neighbours": "4 Al at 1.85 to 1.98 Å", "spin_on_each_atom": {"HSE06": 0.02, "DD-PBE0": 0.017, "r²SCAN": 0.026, "PBEsol": 0.031}, "spin_in_its_sphere_in_HSE06": {"s": 0.001, "p": 0.018}, "isotropic_a_MHz": {"HSE06": -2.72, "DD-PBE0": -2.84, "r²SCAN": -3.97, "PBEsol": -1.97}, "core's_part_of_a_in_HSE06_MHz": 2.98, "axial_b_MHz": {"HSE06": -3.84, "DD-PBE0": -3.45, "r²SCAN": -4.85, "PBEsol": -5.28}, "principal_values_in_HSE06_MHz": [-10.4, 1.15, 1.1], "axis_of_b_in_HSE06": "-0.62 -0.14 0.77", "quadrupole_coupling_eQVzz/h_MHz": {"HSE06": 2.35, "DD-PBE0": 2.39, "r²SCAN": 2.16, "PBEsol": 2.07}, "η_in_HSE06": 0.54}], "agreement_between_methods": {"about": "Each is against HSE06. The overlap is 1 − Σ|s − s′|/Σ(|s| + |s′|) over all atoms, and is 1 where their spins are the same. The counts and the mean are over the shells above that have a principal value of 5 MHz or more in HSE06, and the mean is of the changes' sizes, in the principal value whose axis lies nearest to that of HSE06's largest.", "DD-PBE0": {"overlap_of_the_atoms'_spins": 0.98, "shells_with_the_same_sign_of_a": "7 of 7", "same_strongest_shell": true, "mean_change_in_the_largest_principal_value_percent": 5}, "r²SCAN": {"overlap_of_the_atoms'_spins": 0.93, "shells_with_the_same_sign_of_a": "7 of 7", "same_strongest_shell": true, "mean_change_in_the_largest_principal_value_percent": 12}, "PBEsol": {"overlap_of_the_atoms'_spins": 0.85, "shells_with_the_same_sign_of_a": "7 of 7", "same_strongest_shell": false, "mean_change_in_the_largest_principal_value_percent": 17}}, "host_crystal": {"space_group": "R-3c", "primitive_cell_Å": ["-4.7596 0.0000 0.0000", "2.3798 -4.1219 0.0000", "-2.3798 1.3740 4.3321"], "supercell_matrix": [[-2, -3, -1], [0, 2, -1], [3, 0, -1]], "nearest_image_Å": 12.7}, "run_times": ["a rough start in PBEsol or PBEsol+U, an HSE06 relaxation, and the couplings in HSE06 and then in the three other methods, in VASP (190 atoms): 3,919 s on 16 vCPUs (Intel Xeon)."]}